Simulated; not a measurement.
{"formula": "Nb3Sn", "space_group": "Pm-3n", "property": "relaxed structure and ground state", "method": {"name": "SCAN", "program": "VASP 6.6.1", "in_general": "The crystal is relaxed with density functional theory in VASP, a plane-wave PAW code, using SCAN, a meta-GGA functional, with spin. DFT starts from a learned potential's guess (PET-MAD or PET-OMat) where that lies near the starting structure, and from the starting structure too where the guess goes far. A few collinear magnetic orders are tried wherever a moment survives, and the relaxation keeps the starting symmetry unless such an order lowers it. All this is at 0 K, for perfectly ordered crystals, without zero-point energy, spin–orbit coupling, a Hubbard U or long-range dispersion forces. VASP gives the energies, forces and stresses, and our own optimiser moves the atoms and the cell, with the stress corrected for the finite cutoff."}, "caution": "Some of these results are doubtful; see the notes after them.", "values": {"volume_Å3_per_atom": 18.54, "density_g_per_cm3": 8.9, "formation_energy_eV_per_atom": -0.265, "band_gap_eV": 0.0, "magnetic_order": "ferromagnetic", "net_spin_moment_μB_per_formula_unit": 0.34, "largest_atomic_spin_moment_μB": 0.06}, "structure": {"cell": {"a": 5.293}, "sites": [["Nb", "6c", 0.25, 0, 0.5], ["Sn", "2a", 0, 0, 0]], "relaxed_in": "SCAN", "starting_structure": "a measured one from the Crystallography Open Database", "before_relaxation": {"space_group": "Pm-3n", "cell": {"a": 5.289}, "sites": [["Nb", "6c", 0.25, 0, 0.5], ["Sn", "2a", 0, 0, 0]]}}, "measured": ["Measured at an unlisted temperature: a = 5.289 Å (Transactions of the Metallurgical Society of AIME 230, 1494, 1964; COD 1523423). The relaxed volume is 0.2% larger."], "notes_on_the_results": {"notes": ["Relaxed Nb₃Sn: space group Pm-3n, 8 atoms in the primitive cell, 18.54 Å³ per atom, 8.90 g/cm³", "Neighbours: Nb has 10 Nb (2 at 2.65 and 8 at 3.24 Å) and 4 Sn at 2.96 Å. Sn has 12 Nb at 2.96 Å [icosahedron].", "Formation energy: −0.265 eV per atom, from bcc Nb (space group Im-3m) and grey Sn (space group Fd-3m).", "Magnetism: undecided, since the lowest states are too close to rank with confidence. One has no moments, and the results here are for another, which is ferromagnetic, with a net moment of 0.34 μB per formula unit (μ₀M = 0.053 T). The moments within atomic spheres, whose radii are about 0.4 of each atom's shortest bond and so grow with it, are Nb 0.06 μB. DFT often gives a metal weak moments that the real one lacks, so these may not be real.", "This is the lowest state found from seven collinear starts. On the structure relaxed from parallel spins, rougher runs with fewer k-points give the states these energies in meV per Nb: parallel, −1.0; no moments, 0. With the full k-points, and relaxed only where that promised a gain, the best other state lies 0.6 meV per Nb higher.", "Band gap (SCAN): none, so it is a metal. The density of states at the Fermi level, averaged over about 0.1 eV, is 1.61 per eV per atom. Its spin polarisation is 5%, in favour of the minority spin."]}, "run_times": {"this_calculation": ["The learned potential PET-MAD, first guess at the structure, which DFT may not use (8 atoms): 15 s on 4 vCPUs (AMD EPYC).", "VASP, SCAN single point, 7 runs (8 atoms): from 1.7 min (256 k-points, light settings) to 23 min (500 k-points, spin-polarised) on 4 vCPUs, summing to 79 min.", "VASP, SCAN single point, 3 runs (16 atoms, 128 k-points, spin-polarised, light settings): 19 to 49 min each on 16 vCPUs (AMD EPYC), summing to 1.9 h.", "The learned potential PET-OMat, finite-difference Hessian to precondition DFT's relaxation, 2 runs (8 atoms): 9 to 10 s each on 4 vCPUs.", "VASP, SCAN relaxation, 2 runs (8 atoms, 128 k-points, spin-polarised, 3 steps): 7.9 to 11 min each on 16 vCPUs (AMD EPYC).", "VASP, SCAN single point with band energies (8 atoms, 500 k-points, bands at 48 k-points, spin-polarised): 15 min on 16 vCPUs (AMD EPYC).", "Together these used 45 vCPU-hours."]}}